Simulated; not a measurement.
{"formula": "La2LuSi2", "space_group": "P4/mbm", "property": "relaxed structure and formation energy", "method": {"name": "r²SCAN", "program": "dft", "known_error": "On alloys and other crystals with few anions or none in our tests, it missed measured formation enthalpies by 0.05 eV per atom and volumes by 1.5% on average. Its competing phases and elements may have used any of our builds. Put on one zero, their energies agreed within 0.13 meV per atom in nine of ten, but about one magnetic run in fifty ended in another state."}, "notes": ["A learned potential took the relaxation's first steps, and DFT finished it. No distortion of lower symmetry was looked for, except any that an order of spins or orbitals brings, so the crystal may be unstable against one.", "The hull is built from a list of measured and predicted phases of these elements, in the same method. Most of those were relaxed by a learned potential and then loosely by DFT, which in a few left the potential's cell as it was.", "The states at the Fermi level are averaged over about 0.1 eV.", "The formation energy is relative to double hcp La, hcp Lu (ferromagnetic in r²SCAN, unlike the real metal; the moments lower that metal by about 25 meV per Lu atom) and diamond Si.", "Our list of phases has no other structure of this formula, so none was compared."], "values": {"formation_energy_eV_per_atom": -0.75, "energy_above_hull_meV_per_atom": 0, "cohesive_energy_eV_per_atom": 5.06, "band_gap_eV": 0.0, "states_at_fermi_level_per_eV_per_atom": 0.72, "unenhanced_sommerfeld_coefficient_mJ_per_K2_per_mol_of_atoms": 1.7, "density_g_per_cm3": 6.42, "volume_Å3_per_atom": 26.34, "magnetic_order": "none", "dimensions_of_bonding": 3, "is_polar": false, "nearest_neighbours_Å": {"Si–Si": 2.47, "Lu–Si": 3.05, "La–Si": 3.19}, "neighbours": {"La": "6 Si (2 at 3.19 and 4 at 3.22 Å), 4 Lu at 3.61 Å and 5 La (1 at 3.80 and 4 at 3.95 Å)", "Lu": "4 Si at 3.05 Å and 8 La at 3.61 Å", "Si": "1 Si at 2.47 Å, 2 Lu at 3.05 Å and 6 La (2 at 3.19 and 4 at 3.22 Å)"}, "lowest_mixture_of_other_formulas": [{"formula": "La4Si3", "space_group": "I-43d", "share_of_atoms": 0.467, "formation_energy_eV_per_atom": -0.762, "structure_is_by_analogy": true}, {"formula": "Lu5Si3", "space_group": "P6_3/mcm", "share_of_atoms": 0.32, "formation_energy_eV_per_atom": -0.762, "structure_is_from": "the Materials Project"}, {"formula": "La5Si3", "space_group": "I4/mcm", "share_of_atoms": 0.213, "formation_energy_eV_per_atom": -0.676, "structure_is_from": "the Materials Project"}], "energy_above_that_mixture_meV_per_atom": -6}, "structure": {"cell": {"a": 7.589, "c": 4.573}, "sites": [["La", "4g", 0.1772, 0.6772, 0], ["Lu", "2b", 0, 0, 0.5], ["Si", "4h", 0.3851, 0.8851, 0.5]], "relaxed_in": "r²SCAN", "before_relaxation": {"source": "a guess, made by putting other elements into a known structure and scaling its cell", "space_group": "P4/mbm", "cell": {"a": 7.57, "c": 4.628}, "sites": [["La", "4g", 0.1782, 0.6782, 0], ["Lu", "2b", 0, 0, 0.5], ["Si", "4h", 0.383, 0.883, 0.5]]}}, "notes_on_the_results": {"notes": ["The relaxed crystal is itself among the listed phases, one from our own calculations.", "No lower state came from starting with parallel or opposed spins."]}, "run_times": {"relaxation_and_ground_state": ["The learned potential PET-MAD, first guess at the structure, which DFT may not use (10 atoms): 25 s on 4 vCPUs (AMD EPYC).", "r²SCAN single point, 8 runs (10 atoms): from 8 s (128 k-points, light settings) to 28 s (128 k-points, spin-polarised, light settings) on 4 vCPUs (Intel Xeon), summing to 2.3 min.", "r²SCAN single point, 7 runs (spin-polarised, light settings): from 13 s (20 atoms, 64 k-points) to 22 s (10 atoms, 128 k-points) on 16 vCPUs (Intel Xeon), summing to 1.9 min.", "r²SCAN relaxation (10 atoms, 144 k-points, 5 steps): 9 s on 16 vCPUs (Intel Xeon).", "r²SCAN single point with band energies (10 atoms, 160 k-points, bands at 90 k-points): 13 s on 16 vCPUs (Intel Xeon).", "Together these used 48 vCPU-minutes."]}}